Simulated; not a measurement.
{"formula": "Ba2ZnF6", "space_group": "Cmce", "property": "Seebeck coefficient against doping and temperature", "of": {"carriers": "holes"}, "method": {"name": "Boltzmann equation at a constant relaxation time, on r²SCAN's bands with spin–orbit coupling", "program": "The DFT code and BoltzTraP2 26.3.1", "known_error": "In our only tests with gaps over 1 eV in r²SCAN, on three oxides and TiCoSb, whose gaps reach 2.2 eV, it fell short of all 14 measured coefficients, typically by a third. Our checks add no k-points between the lines that a note describes, so a value can occasionally be off by several times what they show, above all where many bands cross near an edge, as in a supercell."}, "notes": ["Each mass is that of one parabolic band with as many holes and the same conductivity or Seebeck coefficient.", "While one sign of carrier conducts, the coefficient depends on how the relaxation time changes with energy, and not on its length. The second set of values has scattering in proportion to the density of states, which in doped crystals missed measurements by more, nearly always falling short, and sometimes had the wrong sign.", "Doping only moves the Fermi level in the static crystal's bands, which is crude at 10²¹ per cm³. Phonon drag and polarons are left out, and whether the crystal can be so doped or so heated isn't calculated.", "The remaining notes are on the crystal's structure and ground state.", "The gap of a halide in r²SCAN is typically 25 to 35% too narrow, by our tests."], "caution": "Some of these results are doubtful; see the notes after them.", "structure": {"cell": {"a": 16.207, "b": 5.787, "c": 5.787}, "sites": [["Ba", "8d", 0.3491, 0, 0], ["Zn", "4a", 0, 0, 0], ["F", "8d", 0.1192, 0, 0], ["F", "8e", 0.25, 0.2483, 0.25], ["F", "8f", 0, 0.1968, 0.6968]], "relaxed_in": "r²SCAN", "starting_structure": "a guess, made by putting other elements into another crystal's structure, and relaxing or resizing it with learned potentials"}, "values": {"net_doping_per_cm3": [1e+18, 1e+19, 1e+20, 1e+21], "seebeck_coefficient_microvolt_per_K": {"300 K": [784, 586, 388, 198], "600 K": [831, 633, 434, 233], "900 K": [847, 649, 450, 248]}, "seebeck_coefficient_with_scattering_by_density_of_states_microvolt_per_K": {"300 K": [761, 563, 368, 202], "600 K": [858, 660, 462, 266], "900 K": [879, 681, 482, 281]}, "seebeck_coefficient_by_axis_microvolt_per_K": {"a": {"300 K": [null, null, null, null], "600 K": [null, null, null, null], "900 K": [null, null, null, null]}, "b": {"300 K": [784, 586, 389, 198], "600 K": [831, 633, 434, 233], "900 K": [846, 648, 449, 247]}, "c": {"300 K": [784, 585, 388, 198], "600 K": [831, 633, 434, 233], "900 K": [847, 649, 450, 248]}}, "conductivity_over_relaxation_time_1e18_per_ohm_m_s": {"300 K": [0.0049, 0.049, 0.49, 5.0], "600 K": [0.005, 0.05, 0.5, 5.0], "900 K": [0.0049, 0.049, 0.49, 4.9]}, "conductivity_over_relaxation_time_by_axis_1e18_per_ohm_m_s": {"a": {"300 K": [null, null, null, null], "600 K": [null, null, null, null], "900 K": [null, null, null, null]}, "b": {"300 K": [0.0073, 0.073, 0.73, 7.5], "600 K": [0.0075, 0.075, 0.75, 7.6], "900 K": [0.0074, 0.074, 0.74, 7.4]}, "c": {"300 K": [0.0073, 0.073, 0.73, 7.5], "600 K": [0.0075, 0.075, 0.75, 7.5], "900 K": [0.0074, 0.074, 0.74, 7.4]}}, "fermi_level_below_the_valence_band_top_eV": {"300 K": [-0.17, -0.11, -0.05, 0.02], "600 K": [-0.39, -0.27, -0.15, -0.02], "900 K": [-0.61, -0.44, -0.26, -0.07]}, "conductivity_mass_in_electron_masses": {"300 K": [5.8, 5.8, 5.8, 5.7], "600 K": [5.6, 5.6, 5.6, 5.6], "900 K": [5.7, 5.7, 5.7, 5.7]}, "seebeck_mass_in_electron_masses": {"300 K": [9.5, 9.5, 9.5, 9.4], "600 K": [6.8, 6.8, 6.8, 6.3], "900 K": [5.2, 5.1, 5.1, 4.8]}, "highest_power_factor_over_relaxation_time_1e10_W_per_m_K2_s": {"300 K": 20, "600 K": 27, "900 K": 30}, "doping_at_that_power_factor_per_cm3": {"300 K": 1e+21, "600 K": 1e+21, "900 K": 1e+21}, "seebeck_coefficient_at_that_power_factor_microvolt_per_K": {"300 K": 198, "600 K": 233, "900 K": 248}, "gap_of_these_bands_eV": 5.77}, "ground_state": {"method": "r²SCAN", "program": "dft", "energy_above_hull_meV_per_atom": 0, "magnetic_order": "none"}, "notes_on_the_results": {"notes": ["The holes are so heavy that they may hop rather than move in bands, which the calculation assumes.", "The bands have a gap of 5.77 eV, against a gap of 5.77 eV without spin–orbit coupling.", "Within 0.3 eV of their top, the valence bands have maxima at Γ (one valley), at the zone-boundary point k = (0.5, 0.5, 0.5) (one valley, 0.07 eV lower) and at the zone-boundary point k = (1, 0, 0) (one valley, 0.27 eV lower). Here k is in the reciprocal axes of the conventional cell. Valleys with a barrier of under 15 meV between them count as one. Where two bands cross, the interpolation can make the crossing look like a valley.", "The sums count the calculated bands' states within 1.2 eV of the band edges, with BoltzTraP2's limit on the Fermi function's argument (fd._FD_XMAX) set to 60. For the second set, our script finds the mean squared velocity at each energy in bins of 0.005 meV, on up to eight randomly shifted k-meshes.", "BoltzTraP2 interpolated the bands from 458 k-points that symmetry leaves distinct, and misses further points near the edges by about 1 meV. The crystal's lattice planes lie up to 8.1 Å apart, so each k-point near a band edge was put on a line of 16 across the zone, at right angles to those planes. As a check, the sums were repeated with lines of half as many, and with a Fourier series that is smoother from one line to the next, each time with other random shifts. That changes the given tables of Seebeck coefficients and conductivities by 2% or less, with a coefficient's size taken as at least 86 μV/K and at most 500. Any that it changes by over 5%, or doesn't give, is null, as is an axis's coefficient wherever its conductivity is. So is any mass or power factor that rests on one, or itself changes by over 10%, or whose best doping isn't settled.", "The values without an axis are for grains of all orientations side by side. It can conduct under 5% as well along a as it does at best, so the coefficient there is of little use.", "The highest power factor is sought among the dopings of 10¹⁷ to 10²¹ per cm³ that give the coefficient the carriers' own sign, and leave the Fermi level within 0.5 eV of the gap. At 300, 600 and 900 K it is still rising at one of those limits."]}, "run_times": {"this_property": ["r²SCAN+SOC single point with band energies, 3 runs (18 atoms, 36 k-points): from 10 s (bands at 21 k-points) to 34 s (bands at 154 k-points) on 16 vCPUs (AMD EPYC), summing to 65 s.", "r²SCAN+SOC single point with band energies, 2 runs (18 atoms, 36 k-points): 71 s (bands at 139 k-points) and 2.0 min (bands at 138 k-points) on 16 vCPUs (Intel Xeon).", "BoltzTraP2, band interpolation and Boltzmann transport, 3 runs (18 atoms, 9 bands): from 17 s to 20 s (both of those: 458 irreducible k-points) on 4 vCPUs (AMD EPYC), summing to 55 s.", "BoltzTraP2, band interpolation and search for valleys (18 atoms, 9 bands, 187 irreducible k-points): 2 s on 4 vCPUs (Intel Xeon).", "Together these used 72 vCPU-minutes."]}}